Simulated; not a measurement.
{"formula": "LiAlSi2O6", "space_group": "C2/c", "property": "point defect", "of": {"defect": "Ni on Li's site"}, "method": {"name": "DD-RSH-CAM supercell at one k-point, with the atoms held where r²SCAN left them after a search in PBEsol, and corrected for its size", "program": "VASP 6.6.1, with our DFT code for the band gap and the permittivities, and pydefect 0.10.1 for the correction", "known_error": "Only four levels of V to Ni in semiconductors were checked, which were 0.5 eV from measured ones on average and up to 1.2."}, "notes": ["Charges from +3 to −3 were calculated, in a supercell of 80 atoms whose images lie 9.5 Å apart. There, at one mean-value k-point, away from Γ, VASP relaxed 36 defect structures with PBEsol, and then, with r²SCAN, the best at each charge that the defect held. A relaxation stops, often at its first step in the second functional, once it is predicted to gain under 4 meV more in the first or 8 meV in the second, and that gain is counted. One that runs out of steps may have up to 50 meV left. The size correction (after Kumagai and Oba) uses a static permittivity of 7.0 to 13.4 by axis.", "Where Ni has a partly filled d or f shell, its levels are less sure, since its structures and spins come from semilocal functionals, and a hybrid too can misplace such a shell.", "Only the nearest neighbours are listed, so longer bonds may be left out.", "The remaining notes are on the crystal's structure and ground state.", "The gap in r²SCAN is typically 20 to 30% too narrow, by our tests."], "caution": "Some of these results are doubtful; see the notes after them.", "structure": {"cell": {"a": 9.495, "b": 8.388, "c": 5.221, "beta": 110.42}, "sites": [["Li", "4e", 0, 0.2284, 0.25], ["Al", "4e", 0, 0.5929, 0.25], ["Si", "8f", 0.2061, 0.0937, 0.7416], ["O", "8f", 0.1095, 0.4171, 0.1416], ["O", "8f", 0.1348, 0.2673, 0.6997], ["O", "8f", 0.1441, 0.0158, 0.4367]], "relaxed_in": "r²SCAN", "starting_structure": "a measured one from the Crystallography Open Database"}, "values": {"host_band_gap_eV": 9.97, "stable_charges": null, "transition_levels": [{"charges": "+3/+1", "above_valence_band_eV": 0.63, "below_conduction_band_eV": 9.34}, {"charges": "+1/0", "above_valence_band_eV": 7.28, "below_conduction_band_eV": 2.69}, {"charges": "0/-2", "above_valence_band_eV": null, "below_conduction_band_eV": null}]}, "ground_state": {"method": "r²SCAN", "program": "our DFT code", "energy_above_hull_meV_per_atom": 7, "magnetic_order": "none"}, "notes_on_the_results": {"notes": ["VASP then ran DD-RSH-CAM on eight of the defect's structures and on the perfect cell, with the atoms held. Those are the states that were stable in r²SCAN or might become so, with any other spin that lay lowest in PBEsol but that neither of the two could hold, and the hybrid hasn't tested any other charge. The valence-band top is the perfect cell's highest level, moved by r²SCAN's step from its k-point to the true top, and the gap of 10.0 eV is DD-RSH-CAM's by our DFT code. DD-RSH-CAM's share of exact exchange falls from 100% at short range to 36% at long range, which is the inverse of the crystal's electronic permittivity, and is half way between at 0.3 Å.", "At a charge of −1 it was run only without spin, between two states that have spin. So a lower state there may have been missed, and the level that skips it isn't settled.", "As the Fermi level rises through the gap, the defect's charge seems to go from +3 to +1, then 0, then −2. (+3/+1) lies 0.63 eV above the valence-band top and 9.34 eV below the conduction-band bottom. It takes more than one electron at once (negative U), and there the charge +2 lies 0.55 eV higher. (+1/0) lies 7.28 eV above the valence-band top and 2.69 eV below the conduction-band bottom. (0/−2) isn't settled, and came out 8.50 eV above the valence-band top and 1.47 eV below the conduction-band bottom. It takes more than one electron at once (negative U), and there the charge −1 lies 1.40 eV higher.", "Counting from the valence-band top, the study from r²SCAN's energies, in HSE06's gap of 7.5 eV, has (+2/+1) at 0.30 eV; (+1/0) at 4.56 eV; (0/−1) at 6.13 eV; (−1/−3) at 6.43 eV. That puts (+2/+1) 7.24 eV, (+1/0) 2.99 eV, (0/−1) 1.41 eV and (−1/−3) 1.11 eV below HSE06's conduction-band bottom.", "At a charge of +1, with two unpaired electrons and 94% of the atoms' spin on one Ni, it has 6 O at 2.02 to 2.30 Å, where Li had 6 O at 2.08 to 2.27 Å. At a charge of 0, with one unpaired electron and 96% of the atoms' spin on one Ni, it has 6 O at 2.07 to 2.47 Å, where Li had 6 O at 2.08 to 2.27 Å. At a charge of +3, with two unpaired electrons and 49% of the atoms' spin on one Ni, it has 6 O at 1.90 to 2.30 Å, where Li had 6 O at 2.08 to 2.27 Å. At a charge of −2, with one unpaired electron and 95% of the atoms' spin on one Ni, it has 4 O at 2.12 to 2.57 Å and 1 Si at 2.19 Å, where Li had 6 O at 2.08 to 2.27 Å (of which 2 O are now 2.63 to 2.89 Å away), and lies 0.5 Å off the site, and one O atom has moved 0.9 Å away from the defect's site.", "At a charge of +3, DD-RSH-CAM leaves a force of 5.1 eV/Å, net of any in the perfect cell, on an atom, so that state might gain up to some tenths of an eV by relaxing.", "In r²SCAN another spin lay about as low at a charge of +2. The hybrid may not have been run with that spin, so such a charge may be more stable than it seems here.", "In the study in r²SCAN, the last hole at a charge of +3 is bound hardly more deeply, if at all, than one that traps itself in the perfect crystal, which gains 1.02 eV with its self-interaction avoided. So it may belong or pass to the host, and that charge may not be stable. In our tests on nine oxides of Zn, Cd or main-group metals, DD-RSH-CAM's gap was always wider than the measured one, by 0.7 eV on average. So this gap may be too wide, and levels may lie nearer one edge or both than is given."]}, "run_times": {"this_property": ["Our DFT code, r²SCAN DFPT permittivity and Born charges with their ground state (20 atoms, 48 k-points, further k-points of its own for the field's response): 3 s on one H100 GPU.", "Our DFT code, RPA@r²SCAN dielectric matrix at one q-point with its ground state (20 atoms, 3 k-points, 813 empty bands, 150 eV screening cutoff): 11 s on 16 vCPUs (AMD EPYC).", "Our DFT code, DD-RSH-CAM single point (20 atoms, 30 k-points): 30 s on 16 vCPUs (AMD EPYC).", "Our DFT code, DD-RSH-CAM's screened stand-in single point with band energies (20 atoms, 30 k-points, bands at 1 k-point): 39 s on 16 vCPUs (AMD EPYC).", "Our DFT code, r²SCAN single point (20 atoms, 48 k-points): 7 s on 4 vCPUs (AMD EPYC).", "Our DFT code, HSE06 single point with band energies (20 atoms, 30 k-points, bands at 1 k-point): 32 s on 16 vCPUs (AMD EPYC).", "Our DFT code, r²SCAN single point with band energies (20 atoms, 96 k-points, bands at 4 k-points): 13 s on 4 vCPUs (AMD EPYC).", "Our DFT code, r²SCAN DFPT Γ-point phonons, permittivity and Born charges with their ground state (20 atoms, 48 k-points, further k-points of its own for the field's response): 26 s on 16 vCPUs (AMD EPYC).", "pydefect, finite-size charge corrections, 47 runs: 2 to 3 s each on 4 vCPUs, summing to 1.7 min.", "Its runs, timed or not, include those on the perfect crystal, and the semilocal search for the defect's structures."]}}